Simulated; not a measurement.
{"fragment": "Cu(CH3NC(CH3)NCH2)", "formula": "CuC4H8N2", "face": "η₂-CuAl(001)", "about": "Part of a network of reactions for the thermal atomic layer deposition of CuAl on itself. The slab was cut from the crystal at rev-vdW-DF2's lattice (a = 12.064, b = 4.085, c = 6.914 Å), and is 11.3 Å thick, with its lowest 70% of atoms held and Al and Cu outermost. That cell is monoclinic, with β = 124.9°. In rev-vdW-DF2 it had the lowest surface energy of 43 endings of 6 low-index faces that aren't polar, each in its smallest cell, at chemical potentials midway between those of the film's equilibria with its two neighbouring solids. In rev-vdW-DF2's tests of this slab with Cl, CO and an adatom, a finer k-mesh than the energies' moved an energy of adsorption by up to 0.02 eV (1.6%), a wider cell (where the site was the same) by 0.01 eV (1.1%), and more held layers by 0.05 eV (3.6%), where the percentages are of those energies' mean size. The film is taken to be this form of the crystal, though it may grow in another, or be amorphous.", "method": "Plane-wave PAW DFT. rev-vdW-DF2 made the structures and vibrations, from starts that learned potentials proposed, and r²SCAN+rVV10, optB88-vdW and RPBE are single points on those structures. optB88-vdW is close kin to rev-vdW-DF2, so their agreement shows little, and RPBE has no dispersion, so it binds large fragments too weakly. A star marks what is adsorbed. Each fragment is alone in its cell on a clean face, where a film that grows is crowded and rough. Energies are electronic, with no zero-point energy unless they say so. The slab is Al60Cu55, with its lowest 80 atoms held, in a cell of 1.23 nm² by 30 Å, with a dipole correction. Its k-mesh is 2×2 shifted for structures and 3×3 shifted for energies, which are extrapolated from a Gaussian smearing of 0.2 eV. Each energy had a search for lower electronic states. rev-vdW-DF2's also tested for a magnet, and the other methods have spin only where it found one. Free molecules and solids were relaxed in rev-vdW-DF2 too, in cells and meshes of their own, and each method has one cutoff for them and the slab. Atoms count as bonded within 1.22 times the sum of their covalent radii plus 0.1 Å, and hollows of different stacking aren't told apart. Wavenumbers are with the slab held still, so by the reduced mass the stretch of a bond to one of its atoms is too low, by up to about half where that atom is much the lighter.", "search": "The learned potential PET-MAD relaxed 112 starts, which were made by docking it at random sites. It then tried 96 changes to the lowest. Another learned potential relaxed 144 more starts. DFT relaxed 4 of the proposed structures.", "known_errors": ["Against 9 binding energies of H, O and small molecules on Ru, Rh and Ir, derived from measurements, the mean absolute error was 0.33 eV (29% of the mean size) in rev-vdW-DF2, 0.49 (43%) in r²SCAN+rVV10, 0.33 (29%) in optB88-vdW and 0.29 (25%) in RPBE. In rev-vdW-DF2, all of them were too strong. RPBE's error is mostly that of NH₃ and two alkanes, which it binds too weakly or not at all. In rev-vdW-DF2, 7 differences between them of over 0.2 eV (0.61 on average) were 25% off, and 100% had the right sign. So rev-vdW-DF2 missed our pass mark (0.2 eV and 25%, with differences under 50% off and 85% right in sign). Trends between faces are barely tested. No measured case had a halogen, a precursor or a large ligand, or was on Mo or a compound.", "In all 26 whole reactions that were checked against tabulated enthalpies (of metal halides, carbonyls and RuO₄), all four methods put the way from the gaseous precursor to the film too far uphill, by a mean 1.6 to 1.9 eV a molecule (47% to 57% of the mean size). Their spread doesn't show this error, and how it's shared among the steps is unknown.", "A random 75 early fragments were searched again, about three times as hard and from another seed. In rev-vdW-DF2 that found a state over 0.1 eV lower (3% of a mean formation energy) in 6 of them, by at most 0.8 eV. The larger ones among them had had about 50 to 65 starts on PET-MAD, where later ones have 112."], "first_starts_that_became_something_else_on_PET-MAD": {"Cu* + CH3NC(CH3)NCH2*": 3}, "formation_energy_eV": {"reaction": "Cu(solid) + 4 CH4(g) + 2 NH3(g) → Cu(CH3NC(CH3)NCH2)* + 7 H2(g)", "rev-vdW-DF2": 3.2, "r²SCAN+rVV10": 3.85, "optB88-vdW": 2.98, "RPBE": 5.13, "range": "2.15 eV, 57% of their mean size (0.87 eV without RPBE)", "signs": "agree"}, "in_rev-vdW-DF2": {"bonded": "Cu to 3 Al and 2 Cu; C to 1 Al; N to 1 Al (×2)", "bonds_to_the_slab_Å": {"Cu1–Cu(s)": [2.38, 2.47], "Cu1–Al(s)": [2.4, 2.58, 2.63], "C2–Al(s)": [2.06], "N5–Al(s)": [2.06], "N11–Al(s)": [2.08]}, "own_bonds_Å": {"C2–N5": 1.47, "N5–C6": 1.32, "C6–C7": 1.5, "Cu1–N11": 1.96, "C6–N11": 1.39, "N11–C12": 1.48}, "bader_charge_e": -1.85, "bader_charges_e": {"Cu1": -0.32, "C2": -0.27, "N5": -1.35, "C6": 0.95, "C7": 0.01, "N11": -1.29, "C12": 0.31}, "work_function_eV": {"clean": 4.09, "with_it": 3.45}, "d_band_centre_of_the_bonded_atoms_when_clean_eV": -3.68, "largest_move_of_a_slab_atom_Å": 0.6, "poses_and_their_eV_above_it_on_the_structures_mesh": [["Cu to 3 Al and 2 Cu; C to 1 Al; N to 1 Al (×2)", 0.0], ["Cu to 3 Al and 2 Cu; C to 1 Al; N to 1 Al", 0.06]], "structure_Å": "Cu1 0.00 0.00 1.11; C2 -4.21 1.04 1.96; H3 -4.28 2.13 1.90; H4 -4.71 0.70 2.88; N5 -2.80 0.65 1.90; C6 -2.43 -0.45 2.52; C7 -3.32 -1.10 3.54; H8 -3.69 -0.37 4.27; H9 -4.19 -1.54 3.02; H10 -2.81 -1.91 4.08; N11 -1.27 -1.11 2.12; C12 -0.64 -2.05 3.07; H13 -1.23 -2.98 3.20; H14 -0.47 -1.58 4.05; H15 0.33 -2.35 2.65; Cu(s) -0.38 0.10 -1.33; Al(s) 1.95 -0.20 -0.28; Al(s) -1.88 1.57 0.30; Cu(s) 0.78 1.98 0.03; Al(s) -1.58 -1.92 0.23; Al(s) -5.00 0.21 0.24"}, "run_times": ["a search for a fragment's poses with the learned potential PET-MAD (130 atoms): 1,253 s on 16 vCPUs (Intel Xeon).", "relaxations with a learned potential, and not DFT (130 atoms): 28 s on one shared H100.", "rev-vdW-DF2 relaxation of a slab, 5 runs (115 to 130 atoms): 109 to 863 s each on 16 vCPUs (AMD EPYC, Intel Xeon).", "rev-vdW-DF2 single point on a slab, with a search for lower electronic states, 4 runs (115 to 130 atoms): 36 to 760 s each on 16 vCPUs (AMD EPYC, Intel Xeon).", "r²SCAN+rVV10 single point on a slab, with a search for lower electronic states, 2 runs (115 to 130 atoms): 228 to 231 s each on 16 vCPUs (AMD EPYC).", "optB88-vdW single point on a slab, with a search for lower electronic states, 2 runs (115 to 130 atoms): 135 to 176 s each on 16 vCPUs (Intel Xeon).", "RPBE single point on a slab, with a search for lower electronic states, 2 runs (115 to 130 atoms): 54 to 85 s each on 16 vCPUs (AMD EPYC).", "rev-vdW-DF2 force constants of an adsorbate by finite differences in the DFT code, 3 runs (130 atoms): 823 to 1,109 s each on 16 vCPUs (AMD EPYC, Intel Xeon)."]}